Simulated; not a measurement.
{"step": "CCHC(O)CHCC* → CCHC(O)CHC* + C*", "face": "Rh(211)", "about": "Part of a network of reactions for the thermal atomic layer deposition of Rh on itself. The slab was cut from the crystal at rev-vdW-DF2's lattice (a = 3.811 Å), and is 8.4 Å thick, with its lowest 50% of atoms held. It has (111) terraces three atoms wide, between (100) steps. In rev-vdW-DF2's tests of this slab with Cl, CO and an adatom, a finer k-mesh than the energies' moved an energy of adsorption by up to 0.02 eV (1.3%), a wider cell (where the site was the same) by 0.006 eV (0.4%), and more held layers by 0.03 eV (1.7%), where the percentages are of those energies' mean size. The clean slab has no moment in rev-vdW-DF2, but r²SCAN+rVV10 has a magnetic state that is 2 meV an atom lower, which isn't used.", "method": "Plane-wave PAW DFT in our DFT code. rev-vdW-DF2 made the structures and vibrations, from starts that learned potentials proposed, and r²SCAN+rVV10, optB88-vdW and RPBE are single points on those structures. optB88-vdW is close kin to rev-vdW-DF2, so their agreement shows little, and RPBE has no dispersion, so it binds large fragments too weakly. A star marks what is adsorbed. Each fragment is alone in its cell on a clean face, where a film that grows is crowded and rough. Energies are electronic, with no zero-point energy unless they say so. The slab is Rh72, with its lowest 36 atoms held, in a cell of 1.07 nm² by 25 Å, with a dipole correction. Its k-mesh is 2×2 shifted for structures and 3×3 for energies, which are extrapolated from a Gaussian smearing of 0.2 eV. Each energy had a search for lower electronic states. rev-vdW-DF2's also tested for a magnet, and the other methods have spin only where it found one. Wavenumbers are with the slab held still, so by the reduced mass the stretch of a bond to one of its atoms is too low, by up to about half where that atom is much the lighter. Reactants and products are each at their lowest found, and apart, from runs that aren't among those timed here. Atoms count as bonded within 1.22 times the sum of their covalent radii plus 0.1 Å, and hollows of different stacking aren't told apart.", "search": "The learned potential PET-MAD began 18 scans and 40 guesses with the bonds half made, and refined the lowest, which it also tried at 24 other places. Another learned potential climbed from 32 copies of the lowest tops. DFT tried 2 of the lowest paths, and a lower one may exist. Moves between sites and conformers are taken to be faster than the step. One calculator jumped between all these structures, which is the likely cause of any warning on its trajectory's energy.", "known_errors": ["Against 15 barriers of small molecules on Ru, Rh, Ir and NiAl, derived from measurements (three are those of functionals that match molecular beams, one of them RPBE), the mean absolute error was 0.41 eV (46% of the mean size) in rev-vdW-DF2, 0.50 (55%) in r²SCAN+rVV10, 0.35 (39%) in optB88-vdW and 0.16 (18%) in RPBE. On average rev-vdW-DF2 put the 7 from the gas 0.56 eV (77%) too low, the 5 splittings on the surface 0.29 eV (31%) too low and the 3 recombinations 0.28 eV (22%) too high. In rev-vdW-DF2, 29 differences between them of over 0.2 eV (0.87 on average) were 58% off, and 86% had the right sign. So rev-vdW-DF2 missed our pass mark (0.2 eV and 25%, with differences under 50% off and 85% right in sign). RPBE met it. Trends between faces are barely tested. No measured case had a halogen, a precursor or a large ligand, or was on Mo or a silicide.", "A random 162 steps were searched again on PET-MAD alone, about three times as hard and from another seed. In rev-vdW-DF2 its top was over 0.1 eV lower (about 14% of a typical barrier) in 24, and that much higher in 11. Only 10 of the lower ones were converged saddles that lead to the products, and those were at most 0.5 eV lower.", "As a test of the program alone, VASP made r²SCAN+rVV10 single points on the same structures for 1099 steps of smaller fragments without spin. Its barriers differed from our DFT code's by a mean 0.004 eV (0.6% of their mean size), and by at most 0.03."], "outcome": "The top is a saddle that was converged on DFT's forces, with a negative curvature along its mode. DFT relaxations from its two sides gave the structures before and after it. Those could stop at 0.05 eV/Å, so either may be a shelf and no true minimum.", "top_above_the_reactants_eV": {"rev-vdW-DF2": 1.05, "r²SCAN+rVV10": 1.09, "optB88-vdW": 1.1, "RPBE": 0.98, "range": "0.12 eV, 11% of their mean size (0.05 eV without RPBE)"}, "reaction_energy_eV": {"rev-vdW-DF2": -0.53, "r²SCAN+rVV10": -0.64, "optB88-vdW": -0.46, "RPBE": -0.41, "range": "0.23 eV, 45% of their mean size (0.18 eV without RPBE)", "signs": "agree"}, "rates": {"about": "By transition-state theory, at kT/h over the highest in free energy of the top and the two sides, with no tunnelling, diffusion or count of equivalent paths. Where two fragments meet, a constant is per site, and is to be multiplied by both coverages. The adsorbate's atoms vibrate harmonically on a rigid slab, with imaginary modes and those under 50 cm⁻¹ raised to that, which understates the entropy of what is loosely bound.", "°C": [200, 300, 400], "forward": {"rev-vdW-DF2_zero_point_change_to_the_top_eV": -0.06, "rev-vdW-DF2_prefactor_over_the_top_at_300_°C_per_s": "1.1e+13", "log10_rate_constant_per_s": {"rev-vdW-DF2": [2.4, 4.3, 5.6], "r²SCAN+rVV10": [2.0, 3.9, 5.4], "optB88-vdW": [1.9, 3.9, 5.3], "RPBE": [3.2, 4.9, 6.2], "range": [1.3, 1.0, 0.9], "range_without_RPBE": [0.5, 0.4, 0.3]}}, "backward": {"rev-vdW-DF2_zero_point_change_to_the_top_eV": -0.01, "rev-vdW-DF2_prefactor_over_the_top_at_300_°C_per_s": "1.0e+13", "log10_rate_constant_per_s": {"rev-vdW-DF2": [-3.8, -0.9, 1.2], "r²SCAN+rVV10": [-5.5, -2.2, 0.1], "optB88-vdW": [-3.6, -0.7, 1.4], "RPBE": [-1.7, 0.9, 2.7], "range": [3.8, 3.1, 2.6], "range_without_RPBE": [1.9, 1.5, 1.3]}}}, "in_rev-vdW-DF2": {"apart": {"CCHC(O)CHCC*": "C to 3 Rh (×2); C to 2 Rh; C to 1 Rh (×2)", "C*": "C to 5 Rh", "CCHC(O)CHC*": "C to 3 Rh (×2); C to 1 Rh (×2)"}, "along_the_path": {"before": {"eV_against_the_top_on_the_structures_mesh": -0.89, "parting_C1–C2_Å": 1.43, "bonded": "C to 4 Rh; C to 2 Rh; C to 1 Rh (×2); C to 3 Rh"}, "top": {"eV_against_the_top_on_the_structures_mesh": 0.0, "parting_C1–C2_Å": 1.96, "bonded": "C to 4 Rh; C to 3 Rh (×2); C to 1 Rh (×2)"}, "after": {"eV_against_the_top_on_the_structures_mesh": -0.99, "parting_C1–C2_Å": 2.93, "bonded": "C to 5 Rh; C to 3 Rh (×2); C to 1 Rh (×2)"}}, "at_the_top": {"bonds_to_the_slab_Å": {"C1–Rh(s)": [2.0, 2.05, 2.07, 2.09], "C2–Rh(s)": [1.96, 2.03, 2.29], "C3–Rh(s)": [2.24], "C7–Rh(s)": [2.25], "C9–Rh(s)": [1.96, 2.0, 2.02]}, "own_bonds_Å": {"C2–C3": 1.42, "C3–H4": 1.09, "C3–C5": 1.5, "C5–O6": 1.23, "C5–C7": 1.5, "C7–H8": 1.09, "C7–C9": 1.41}, "bader_charge_e": -1.1, "bader_charges_e": {"C1": -0.42, "C2": -0.24, "C3": -0.08, "H4": 0.08, "C5": 0.98, "O6": -1.07, "C7": -0.09, "H8": 0.09, "C9": -0.34}, "work_function_eV": {"clean": 5.15, "with_it": 5.68}, "d_band_centre_of_the_bonded_atoms_when_clean_eV": -1.73, "largest_move_of_a_slab_atom_Å": 0.18, "wavenumbers_cm-1": "536i 67 152 239 270 295 341 394 414 429 476 492 528 597 626 708 785 813 857 1101 1159 1159 1279 1330 1623 3040 3050", "structure_Å": "C1 0.00 0.00 0.05; C2 1.82 0.64 0.37; C3 2.78 0.26 1.34; H4 2.79 -0.78 1.71; C5 3.40 1.22 2.31; O6 3.97 0.80 3.31; C7 3.33 2.69 2.03; H8 3.69 3.31 2.85; C9 2.56 3.24 0.99; Rh(s) 1.47 -0.30 -1.40; Rh(s) -0.62 1.45 -1.29; Rh(s) -2.03 -0.30 0.08; Rh(s) 0.05 -2.00 0.07; Rh(s) 3.90 0.52 -0.57; Rh(s) 1.77 2.34 -0.60; Rh(s) 4.35 3.14 0.08; Rh(s) 2.11 4.92 0.09"}}, "run_times": ["a search for a fragment's poses with the learned potential PET-MAD (81 atoms): 633 s on 16 vCPUs (AMD EPYC).", "a search for a step's saddles with the learned potential PET-MAD (81 atoms): 842 s on 16 vCPUs (AMD EPYC).", "rev-vdW-DF2 search for a saddle and its ends in our DFT code, with the learned potential PET-MAD choosing the steps (81 atoms): 1,559 s on 16 vCPUs (Intel Xeon).", "rev-vdW-DF2 relaxation of a slab in our DFT code (72 atoms): 34 s on 16 vCPUs (AMD EPYC).", "rev-vdW-DF2 single point on a slab in our DFT code, with a search for lower electronic states, 3 runs (72 to 81 atoms): 25 to 363 s each on 16 vCPUs (AMD EPYC).", "r²SCAN+rVV10 single point on a slab in our DFT code, with a search for lower electronic states, 2 runs (72 to 81 atoms): 122 to 293 s each on 16 vCPUs (AMD EPYC, Intel Xeon).", "optB88-vdW single point on a slab in our DFT code, with a search for lower electronic states, 2 runs (72 to 81 atoms): 38 to 68 s each on 16 vCPUs (AMD EPYC).", "RPBE single point on a slab in our DFT code, with a search for lower electronic states, 2 runs (72 to 81 atoms): 29 to 71 s each on 16 vCPUs (AMD EPYC).", "searches for saddles and their ends with a learned potential, and not DFT (81 atoms): 30 s on one shared H100.", "rev-vdW-DF2 force constants of an adsorbate by finite differences in our DFT code, 2 runs (81 atoms): 943 to 1,026 s each on 16 vCPUs (AMD EPYC, Intel Xeon)."]}